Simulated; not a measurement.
{"formula": "Ba2PtSnO6", "space_group": "R-3m", "property": "dielectric response", "method": {"name": "r²SCAN perturbation theory, at 0 K", "program": "dft", "known_error": "In our tests against measurements, in r²SCAN, electronic permittivities over 5, in transition metals' compounds, were typically 16% too high (12 crystals)."}, "notes": ["The indices and the reflectance, at normal incidence, hold well below the gap and above the vibrations, and the polarisability is by Clausius and Mossotti's relation. A single permittivity is a mean over directions, and the single index and the reflectance follow from the mean electronic permittivity. The principal indices are listed lowest first, and the birefringence is their spread.", "Tensors have x along a and y in the plane of a and b, and a Born tensor is that of the atom at its site's listed position, with a row for each direction of the field. An element's sites are numbered in the structure's order.", "The listed frequencies are harmonic, at Γ and transverse, with each degenerate set given once, and a negative one is imaginary. Stability away from Γ wasn't calculated.", "The values leave out spin–orbit coupling.", "The remaining notes are on the crystal's structure and ground state.", "In our tests on compounds of Rh, Ir, Pd, Pt or Au with oxygen or a halogen, the gap in r²SCAN was typically 30 to 50% narrower than HSE06's, which may itself be too wide."], "structure": {"cell": {"a": 5.838, "c": 29.654}, "sites": [["Ba", "6c", 0, 0, 0.1282], ["Ba", "6c", 0, 0, 0.2862], ["Pt", "3a", 0, 0, 0], ["Pt", "3b", 0, 0, 0.5], ["Sn", "6c", 0, 0, 0.4071], ["O", "18h", 0.1526, 0.8474, 0.4555], ["O", "18h", 0.1606, 0.8394, 0.0402]], "relaxed_in": "r²SCAN", "starting_structure": "a calculated one from the Alexandria database"}, "values": {"static_permittivity": null, "electronic_permittivity": 5.15, "ionic_permittivity": null, "refractive_index": 2.27, "principal_refractive_indices": [2.205, 2.205, 2.393], "birefringence": 0.188, "reflectance_below_the_gap": 0.151, "electronic_polarisability_Å3_per_formula_unit": 20.2, "static_permittivity_tensor": null, "electronic_permittivity_tensor": [[4.86, 0, 0], [0, 4.86, 0], [0, 0, 5.72]], "born_charges_e": [{"site": "Ba1", "mean": 2.81, "tensor": [[2.89, 0, 0], [0, 2.89, 0], [0, 0, 2.64]]}, {"site": "Ba2", "mean": 2.95, "tensor": [[3.05, 0, 0], [0, 3.05, 0], [0, 0, 2.75]]}, {"site": "Pt1", "mean": 3.51, "tensor": [[3.58, 0, 0], [0, 3.58, 0], [0, 0, 3.37]]}, {"site": "Pt2", "mean": 1.96, "tensor": [[1.5, 0, 0], [0, 1.5, 0], [0, 0, 2.9]]}, {"site": "Sn", "mean": 4.56, "tensor": [[4.15, 0, 0], [0, 4.15, 0], [0, 0, 5.37]]}, {"site": "O1", "mean": -1.95, "tensor": [[-1.88, 0.23, 0.53], [0.23, -1.61, -0.3], [0.44, -0.26, -2.36]]}, {"site": "O2", "mean": -2.4, "tensor": [[-2.96, 0.86, -1.21], [0.86, -1.97, 0.7], [-1.23, 0.71, -2.27]]}], "infrared_active_frequencies_cm-1": [54, 77, 85, 102, 114, 176, 177, 215, 246, 257, 298, 344, 401, 496, 549, 583, 636, 744], "permittivity_that_each_adds": null, "other_optical_frequencies_cm-1": [-117, -96, 68, 80, 85, 106, 158, 170, 174, 207, 241, 256, 274, 295, 406, 525, 560, 599, 732, 790], "highest_polar_longitudinal_frequency_cm-1": 782}, "ground_state": {"method": "r²SCAN", "program": "dft", "energy_above_hull_meV_per_atom": 64, "magnetic_order": "none"}, "notes_on_the_results": {"notes": ["The static permittivity is too unsure to count as a result. A vibration at Γ is imaginary, at 117i cm⁻¹, so in r²SCAN the crystal would distort, unless zero-point motion or heat holds it. The ions' response holds only at a minimum. Moving the atoms along the vibration at 117i cm⁻¹ would lower the space group to C2/m, or further, depending on how its components are combined. As calculated, the static permittivity would be 17.2 in the plane of a and b and 34.7 along c, with a mean of 23.0.", "The lowest optical vibration's kinetic energy is 95% O, and the highest one's 98% O.", "By site, the lowest vibration's kinetic energy is 94% O2.", "The structure's symmetry forbids piezoelectricity."]}, "run_times": {"this_property": ["r²SCAN DFPT Γ-point phonons, permittivity and Born charges with their ground state (20 atoms, 64 k-points, further k-points of its own for the field's response): 63 s on 16 vCPUs (Intel Xeon)."]}}